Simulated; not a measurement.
{"formula": "Mn3Sn3Te2O16", "space_group": "Cm", "property": "refractive index and optical absorption", "method": {"name": "r²SCAN+U by independent particles, moved to HSE06's gap, without excitons, local fields, phonons or spin–orbit coupling", "program": "dft", "known_error": "We have no test on magnets, and in our tests on 54 other crystals with direct gaps over 1.2 eV, it missed the refractive index measured below the gap by 3% on average."}, "notes": ["HSE06 can hold up moments and open a false gap in a compound that is really a metal, as many with one d electron or a mixed valence are.", "The onsets share the error of HSE06's gap. In our tests on 44 magnetic insulators of 3d metals, HSE06 missed the measured gap, mostly an edge of absorption, by 0.7 eV on average, and was usually too wide.", "Coordinates of k are in the reciprocal axes of the conventional cell.", "The remaining notes are on the crystal's structure and ground state.", "In our tests on oxides, the gap in r²SCAN with a U missed measured ones by 0.5 eV on average, and was about as often too wide as too narrow.", "r²SCAN+U can choose the wrong magnetic order, or give one to a crystal that really has none."], "caution": "Some of these results are doubtful; see the notes after them.", "structure": {"cell": {"a": 10.96, "b": 6.11, "c": 9.199, "beta": 91.77}, "sites": [["Mn", "2a", 0, 0, 0], ["Mn", "4b", 0.08, 0.2531, 0.4977], ["Sn", "2a", 0.3331, 0, 0.5047], ["Sn", "4b", 0.254, 0.2526, 0.0009], ["Te", "2a", 0.5042, 0, 0.7779], ["Te", "2a", 0.8388, 0, 0.285], ["O", "2a", 0.1618, 0, 0.5824], ["O", "2a", 0.1752, 0, 0.0943], ["O", "2a", 0.3536, 0, 0.8978], ["O", "2a", 0.5004, 0, 0.4053], ["O", "2a", 0.6344, 0, 0.6341], ["O", "2a", 0.6945, 0, 0.1479], ["O", "2a", 0.8254, 0, 0.8904], ["O", "2a", 0.9913, 0, 0.3971], ["O", "4b", 0.0819, 0.2733, 0.8904], ["O", "4b", 0.2621, 0.2739, 0.3975], ["O", "4b", 0.4, 0.2829, 0.1532], ["O", "4b", 0.4249, 0.2128, 0.6516]], "relaxed_in": "r²SCAN+U (U = 1.7 eV on Mn)", "starting_structure": "a calculated one from the Alexandria database"}, "values": {"refractive_index_at_long_wavelengths": 2.02, "electronic_permittivity": 4.07, "refractive_index_at_589_nm": 2.14, "refractive_index_at_589_nm_by_polarisation": {"at 28° from a": 2.05, "at 43° from c": 2.11, "at 34° from b": 2.26}, "birefringence_at_long_wavelengths": 0.143, "birefringence_at_589_nm": 0.208, "abbe_number": null, "onset_of_direct_absorption_at_1_per_μm_eV": 1.49, "onset_above_band_gap_eV": 0.04, "onset_of_direct_absorption_at_10_per_μm_eV": 3.75, "direct_absorption_at_589_nm_per_μm": 2.0, "efficiency_of_an_ideal_solar_cell_0.5_μm_thick_by_direct_absorption_percent": 24.9}, "ground_state": {"method": "r²SCAN+U", "program": "dft", "energy_above_hull_meV_per_atom": 140, "magnetic_order": "ferrimagnetic", "kind_of_order_is_decided_in_this_method": false}, "notes_on_the_results": {"notes": ["Every transition is moved up by 1.11 eV, which makes the least direct gap 1.48 eV, as in HSE06. The band gap in HSE06 is 1.44 eV, and without phonons nothing is absorbed between the two.", "The transition across r²SCAN+U's least direct gap, at the zone-boundary point k = (0.5, 0.5, 0), is weak: its Kane energy 2|p|²/m is 0.01 eV, as a mean over polarisations. No transition at that point up to 3.0 eV higher has a mean Kane energy of 1 eV.", "The polarisations' onsets lie close together: their spread, from where one reaches 1 per μm to where all do, is 0.06 eV.", "Up to 8 eV, the mean ε₂, smoothed by 0.1 eV, has 5 peaks, of which the lowest in energy and the most prominent are 0.57 at 1.6 eV, 0.59 at 2.2 eV, 1.2 at 3.9 eV and 3.1 at 6.1 eV.", "Light of 589 nm lies above the direct gap, so the index there is the real part of a complex one, which we haven't tested and which can change fast with the wavelength. The mean index rises by 0.0451 from 656 to 486 nm, for an Abbe number of 25.4, which doesn't count, since the crystal absorbs at or near those wavelengths.", "Sunlight (AM1.5G) offers 31.1 mA/cm² above the band gap of 1.44 eV, of which a film 500 nm thick on a mirror, with no reflection at its front, absorbs 23.8. With only the radiative loss of a perfect absorber with that gap, a film's efficiency would be 24.9%. That is as uncertain as the absorption near the edge.", "The shift exceeds the gap that it corrects, so the strength of the absorption near the edge is uncertain. Where that absorption is strong, the index is uncertain too, even at long wavelengths. In a magnet one shift for all transitions is crude, and those within an ion's own shell, which colour many such crystals, are missing. Its magnetic order, with its orbitals, has less symmetry than the given structure, and so adds to any difference between polarisations. Domains, or warmth, would average that part out. If p, d or f levels of Te form a band edge, spin–orbit coupling mixes them, which can brighten a weak or forbidden transition, though not one that parity forbids.", "The remaining notes are on the crystal's structure and ground state.", "The magnetic order is undecided, since the lowest states are too close to rank with confidence."]}, "run_times": {"this_property": ["HSE06 single point with band energies (24 atoms, 32 k-points, bands at 6 k-points, spin-polarised): 1.9 min on 16 vCPUs (AMD EPYC).", "r²SCAN+U single point with independent-particle optics (24 atoms, 128 k-points, 64-point k-mesh for the optics, 193 bands, k·p interpolation between the k-points, spin-polarised): 2.2 min on 16 vCPUs (AMD EPYC).", "r²SCAN+U single point with independent-particle optics (24 atoms, 128 k-points, 1 k-point for the optics, 43 empty bands, spin-polarised): 2.5 min on 16 vCPUs (AMD EPYC).", "Together these used 1.7 vCPU-hours."]}}